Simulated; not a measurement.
{"formula": "Mg4Ir2AlSi", "space_group": "P-6m2", "property": "electric field gradients and quadrupole couplings", "method": {"name": "r²SCAN", "program": "dft", "known_error": "In our tests on 74 crystals, 83 quadrupole couplings of various elements lay typically 10% from the measured ones, and within 25% four times in five, though small ones can be far off."}, "notes": ["Spin–orbit coupling is left out, which can move the gradients at and beside Ir. In our tests it moved some heavy elements' by next to nothing, and Bi's in Bi₂Se₃ by over half."], "caution": "Some of these results are doubtful; see the notes after them.", "values": {"sites": null}, "structure": {"cell": {"a": 4.216, "c": 8.861}, "sites": [["Mg", "2g", 0, 0, 0.3323], ["Mg", "2h", "1/3", "2/3", 0.1689], ["Ir", "1a", 0, 0, 0], ["Ir", "1d", "1/3", "2/3", 0.5], ["Al", "1e", "2/3", "1/3", 0], ["Si", "1f", "2/3", "1/3", 0.5]], "relaxed_in": "r²SCAN", "starting_structure": "a calculated one from the Open Quantum Materials Database"}, "ground_state": {"method": "r²SCAN", "program": "dft", "energy_above_hull_meV_per_atom": 13, "magnetic_order": "none"}, "notes_on_the_results": {"notes": ["The gradients are for atoms at rest. Vzz is the tensor's principal value of largest size, in 10²¹ V/m², and η its asymmetry. C_Q is the size of eQVzz/h, for ¹⁹¹Ir, which has spin 3/2 and Q = +816 mb (Stone, IAEA, INDC(NDS)-0833, 2021). A site's number counts its element's sites in the structure's order. None is given as a value, since a gradient at Ir didn't settle.", "At Ir1, Vzz = −30.5 along c and η = 0, so ¹⁹¹Ir has C_Q = 602 MHz and its NQR line at 301 MHz.", "The gradient at Ir2 didn't settle, since its Vzz of about −5.13 changes by 1.74 on a coarser mesh of k-points.", "By Löwdin's projections, Ir1's d orbitals hold 8.56 electrons, and dxy + dx²−y² − (dxz + dyz)/2 − dz² is −0.14, with z along the axis of Vzz. These counts move charge from anions to cations, so they compare only between sites with like neighbours, and to about 0.03 electron. A positive imbalance makes Vzz more positive, but uneven p orbitals, which aren't counted, often outweigh it.", "Vzz at other sites: Mg1 −0.72, Mg2 −0.73, Al +4.72, Si +6.34.", "At another element's site that isn't called unsure, a coarser mesh of k-points may change the gradient by up to a quarter, or by 0.04 × 10²¹ V/m² where it is small."]}, "run_times": {"this_property": ["r²SCAN single point with electric field gradients (8 atoms, 3,610 k-points, 800 eV cutoff): 49 s on 16 vCPUs (AMD EPYC).", "r²SCAN single point with electric field gradients (8 atoms, 1,575 k-points, 800 eV cutoff): 82 s on 4 vCPUs (AMD EPYC).", "r²SCAN single point (8 atoms, 864 k-points): 19 s on 4 vCPUs (AMD EPYC).", "Together these used 20 vCPU-minutes."]}}